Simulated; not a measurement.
{"formula": "Co(H2PO2)Cl·H2O", "space_group": "Pbca", "property": "relaxed structure and formation energy", "method": {"name": "r²SCAN+U+rVV10 (U = 2.3 eV on Co)", "program": "dft", "known_error": "On oxides and halides with a U in our tests, it missed measured formation enthalpies by 0.03 eV per atom and volumes by 2% on average. Its competing phases and elements may have used any of our builds. Put on one zero, their energies agreed within 0.13 meV per atom in nine of ten, but about one magnetic run in fifty ended in another state."}, "notes": ["The hull is built from a list of measured and predicted phases of these elements, in the same method. Most of those were relaxed by a learned potential and then loosely by DFT, which in a few left the potential's cell as it was.", "The energies of the metals with a U, and of O₂, F₂ and Cl₂, each have a shift that is fitted to measured formation enthalpies.", "The formation energy leaves out zero-point energy, which matters with so much hydrogen.", "A label such as H1 counts that element's sites, in the structure's order.", "Our list of phases has no other structure of this formula, so none was compared.", "In our tests on oxides, the gap in r²SCAN with a U missed measured ones by 0.5 eV on average, and was about as often too wide as too narrow.", "r²SCAN+U+rVV10 can choose the wrong magnetic order, or give one to a crystal that really has none."], "caution": "Some of these results are doubtful; see the notes after them.", "values": {"formation_energy_eV_per_atom": -1.158, "energy_above_hull_meV_per_atom": 15, "band_gap_eV": 3.7, "gap_is_direct": true, "least_direct_gap_eV": 3.7, "density_g_per_cm3": 2.64, "volume_Å3_per_atom": 11.17, "magnetic_order": "antiferromagnetic", "kind_of_order_is_decided_in_this_method": true, "net_moment_μB_per_formula_unit": 0.0, "dimensions_of_bonding": 2, "is_polar": false, "nearest_neighbours_Å": {"H–O": 0.97, "H–P": 1.4, "P–O": 1.52, "Co–O": 2.06, "H–Cl": 2.34}, "neighbours": {"Co": "4 O at 2.06 to 2.12 Å and 2 Cl at 2.49 Å [CoO₄Cl₂ octahedron, angles 80 to 96°]", "H1": "1 O at 0.99 Å, facing 1 O at 1.70 Å (O–H···O 163°)", "H2 and H4": "1 P at 1.40 Å", "H3": "1 O at 0.97 Å, facing 1 Cl at 2.34 Å (O–H···Cl 146°)", "P": "2 H at 1.40 Å and 2 O at 1.52 and 1.53 Å (O–P–O 115°)", "O1": "1 P at 1.53 Å and 2 Co at 2.08 and 2.12 Å", "O2": "1 P at 1.52 Å and 1 Co at 2.06 Å (P–O–Co 130°)", "O3": "2 H at 0.97 and 0.99 Å (110° apart) and 1 Co at 2.07 Å", "Cl": "1 H at 2.34 Å (bonded to another atom) and 2 Co at 2.49 Å (Co–Cl–Co 114°)"}, "shortest_distances_of_other_pairs_Å": {"Co–Co": 3.23}, "lowest_mixture_of_other_formulas": [{"formula": "Co(H2PO4)2·2H2O", "space_group": "P2_1/c", "share_of_atoms": 0.42, "formation_energy_eV_per_atom": -1.596, "structure_is_from": "the Materials Project"}, {"formula": "PH4Cl", "space_group": "P4/nmm", "share_of_atoms": 0.24, "formation_energy_eV_per_atom": -0.302, "structure_is_by_analogy": true}, {"formula": "CoCl2·H2O", "space_group": "Pnma", "share_of_atoms": 0.18, "formation_energy_eV_per_atom": -1.091}, {"formula": "CoH2P2O7", "space_group": "C2/c", "share_of_atoms": 0.12, "formation_energy_eV_per_atom": -1.952, "structure_is_by_analogy": true}, {"formula": "Co", "share_of_atoms": 0.04}], "energy_above_that_mixture_meV_per_atom": 15}, "measured": ["Measured at an unlisted temperature: a = 7.416 Å, b = 13.082 Å and c = 9.483 Å (Acta Crystallographica C 47, 1152, 1991; COD 1000099). The relaxed volume is 2.9% smaller. In the measured cell, the relaxed fractional coordinates put every atom but H within 0.05 Å of its measured place, and every H within 0.24 Å. A measured place of H is often rough, above all where it was found with X-rays, which hardly see H and put it too near the atom that it is bonded to.", "Measured: volume 11.50 Å³/atom (diffraction)."], "structure": {"cell": {"a": 7.392, "b": 12.852, "c": 9.408}, "sites": [["Co", "8c", 0.1164, 0, 0.145], ["H", "8c", 0.0707, 0.5885, 0.0775], ["H", "8c", 0.1364, 0.7154, 0.284], ["H", "8c", 0.1989, 0.5902, 0.9407], ["H", "8c", 0.202, 0.2265, 0.4854], ["P", "8c", 0.2262, 0.656, 0.387], ["O", "8c", 0.0835, 0.5891, 0.4619], ["O", "8c", 0.118, 0.0958, 0.3205], ["O", "8c", 0.1965, 0.594, 0.0438], ["Cl", "8c", 0.1235, 0.1042, 0.7355]], "relaxed_in": "r²SCAN+U+rVV10 (U = 2.3 eV on Co)", "before_relaxation": {"source": "a measured one from the Crystallography Open Database", "space_group": "Pbca", "cell": {"a": 7.416, "b": 13.082, "c": 9.483}, "sites": [["Co", "8c", 0.1176, 0.0006, 0.145], ["H", "8c", 0.077, 0.589, 0.068], ["H", "8c", 0.137, 0.712, 0.306], ["H", "8c", 0.199, 0.598, 0.949], ["H", "8c", 0.215, 0.211, 0.478], ["P", "8c", 0.225, 0.6539, 0.3878], ["O", "8c", 0.0858, 0.5871, 0.4626], ["O", "8c", 0.1225, 0.0965, 0.3168], ["O", "8c", 0.196, 0.5943, 0.0432], ["Cl", "8c", 0.1208, 0.1025, 0.7347]]}}, "notes_on_the_results": {"notes": ["DFT reaches this structure both by itself and after a learned potential has taken the relaxation's first steps. No distortion of lower symmetry was looked for, except any that an order of spins or orbitals brings, so the crystal may be unstable against one.", "Through its 4 O and 2 Cl, Co shares an edge with 1 Co, and corners with 2 Co (Co–Cl–Co 114°). That count leaves out P.", "The strongest bonds, judged by their lengths, form layers, and the shortest contact between those is H–O at 2.49 Å. Between atoms other than H it is P–O at 3.54 Å.", "The formation energy is relative to Co's fitted energy, H₂ molecules, black P (measured enthalpies usually start from red P or else from white P, which lies higher), O₂'s fitted energy and Cl₂'s fitted energy.", "The relaxed crystal is itself among the listed phases, one from the Materials Project, and the Materials Project or the COD lists a sample in its space group.", "The lowest calculated mixture of competing phases rests on the fitted energy of Co, with which that metal's compounds are usually off by 0.1 eV for each of its atoms, and seldom by over 0.3. Alloys and other metal-rich compounds of Co are left out in r²SCAN+U+rVV10, and one of them might lower the mixture.", "Occupations of the d shells' natural orbitals, out of 1 for each spin, with U = 2.3 eV on Co: Co, majority 1.00 × 4, 0.99 and minority 0.99 × 2, 0.11, 0.10, 0.03.", "The electrons with a U may settle in several states, and this is the lowest that a search found in this cell.", "The band gap is direct, at Γ."]}, "run_times": {"relaxation_and_ground_state": ["The learned potential PET-OMat, first guess at the structure, which DFT may not use (80 atoms): 19 s on 4 vCPUs (AMD EPYC).", "r²SCAN+U+rVV10 single point, 4 runs (spin-polarised): from 20 s (80 atoms, 12 k-points) to 57 s (160 atoms, 9 k-points, light settings) on 16 vCPUs (AMD EPYC), summing to 2.7 min.", "r²SCAN+U+rVV10 single point, 35 runs (80 atoms): from 12 s (8 k-points, light settings) to 3.7 min (8 k-points, spin-polarised, light settings) on 4 vCPUs, summing to 48 min.", "r²SCAN+U+rVV10 single point, 4 runs (spin-polarised): from 5 s (80 atoms, 12 k-points) to 6 s (160 atoms, 9 k-points, light settings) on one H100 GPU, summing to 21 s.", "r²SCAN+U+rVV10 search for the lowest filling of the orbitals, 2 runs (80 atoms, 4 k-points, spin-polarised, light settings): 8.8 to 9.6 min each on 16 vCPUs (AMD EPYC).", "r²SCAN+U+rVV10 search for the lowest filling of the orbitals (80 atoms, 4 k-points, spin-polarised, light settings): 2.0 min on 4 vCPUs (AMD EPYC 9R45).", "r²SCAN+U+rVV10 relaxation, 5 runs (80 atoms, spin-polarised): from 48 s (8 k-points, 7 steps) to 3.3 min (48 k-points, 3 steps) on 16 vCPUs, summing to 9.0 min.", "r²SCAN+U+rVV10 relaxation (80 atoms, 48 k-points, spin-polarised, 3 steps): 7 s on one H100 GPU.", "r²SCAN+U+rVV10 single point with band energies, 2 runs (80 atoms, 48 k-points, spin-polarised): 30 s (bands at 5 k-points) and 84 s (bands at 59 k-points) on 16 vCPUs (AMD EPYC).", "Together these used 12 vCPU-hours and 29 s of an H100."]}}